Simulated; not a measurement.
{"material": "amorphous Si₉₃O₇ at 2.376 g/cm³", "family": "covalent amorphous films", "design": {"base": "Si", "second": "O", "second_percent": 7, "third": null, "third_percent": 0, "fourth": null, "fourth_percent": 0, "packing": 101}, "nominal_atomic_percent": {"O": 7.0, "Si": 93.0}, "method": "One cell of this glass, which learned potentials quenched from the melt and DFT then relaxed. One cell's values scatter about the glass's. Springs hindered gas molecules from forming while it was hot, and where there is Si they also hinder any O from bonding to C or H. The density is an input. So fast a quench leaves far more dangling bonds than a real film has, and the composition may really crystallise or unmix. VASP then calculated the cells in r²SCAN+rVV10 at one k-point, without spin. A learned potential proposes how the ions follow a strain or a field, and directions in which it slides are pinned. That can leave one cell's modulus a fifth too high. The moduli are Voigt's averages, an upper bound. Neighbours are counted within 0.4 Å of the sum of their covalent radii but not across four-membered rings, and their means are over the atoms other than hydrogen. The mean bond length averages each kind of bond's median, and leaves out bonds to hydrogen. The formation energy is from the elements' crystals and molecules, with no correction. The electrons' responses are plain r²SCAN's. The spectrum is of independent electrons on a finer mesh, with the empty bands raised by HSE06's shift. The index is at 633 nm, from ε∞ in a finite field, with that spectrum's dispersion.", "check_against_measurements": {"summary": "Against measurements on deposited films, at their measured densities, this method's mean error, and its root-mean-square error in a change, were: Young's modulus 15% high and 31% (9 cases, and 4 with no value); index 31% high and 76% (10 cases, and 7 with no value); dielectric constant κ 4% low and 23% (13 cases, and 1 with no value). Over amorphous materials of all sorts, they were 1% high and 2% for 50 bond lengths, and 1% high and 13% for 53 coordination numbers. The index did no better than predicting no change. No formation energy or thermal conductivity was compared.", "properties": {"Young's modulus": {"bar": "missed, with an error in a change of 31%, against a bar of 22% and 143% for predicting no change", "least_change_taken_as_resolved": "37%"}, "dielectric constant κ": {"bar": "missed, with an error in a change of 23%, against a bar of 15% and 40% for predicting no change", "least_change_taken_as_resolved": "27%"}, "mean bond length": {"bar": "missed, with an error in a change of 2.7% among films, against a bar of 2% and 22% for predicting no change", "least_change_taken_as_resolved": "4%"}, "mean coordination number": {"bar": "missed, with an error in a change of 13% (15% among films), against a bar of 10% and 69% for predicting no change", "least_change_taken_as_resolved": "17%"}}, "failed": {"refractive index": "an error in a change of 76%, against a bar of 3.5% and 18% for predicting no change"}}, "atoms_in_the_cell": {"O": 7, "Si": 93}, "density_g_per_cm3": 2.376, "youngs_modulus_gpa": 115.582, "mean_coordination": 3.88, "mean_bond_length_angstrom": 2.288, "formation_energy_ev_per_atom": -0.051, "pressure_gpa": 2.706, "bulk_modulus_gpa": 83.619, "shear_modulus_gpa": 45.518, "hse06_gap_between_levels_at_gamma_ev": 0.609, "failures": ["It gave no response to a field. Its ε∞ was very uneven or far too large, as a level in the gap can make it, and is left out."], "structure_from_the_learned_potential": {"cubic_cell_side_angstrom": 12.394, "positions_angstrom": {"O": [[12.054, 3.221, 1.017], [11.683, 3.928, 4.088], [1.149, 2.145, 3.782], [0.245, 0.647, 0.791], [10.091, 1.406, 0.557], [11.178, 1.589, 2.844], [11.496, 1.641, 5.406]], "Si": [[3.498, 4.354, 3.541], [10.363, 4.903, 7.619], [11.509, 1.713, 1.267], [6.366, 7.455, 10.586], [11.931, 0.345, 6.335], [9.639, 6.512, 0.233], [7.561, 3.438, 5.308], [3.366, 6.34, 4.749], [3.916, 5.652, 0.165], [3.227, 0.937, 5.794], [3.332, 6.7, 8.409], [4.788, 9.072, 10.55], [3.209, 8.613, 7.078], [7.498, 3.802, 12.13], [4.644, 0.336, 2.2], [4.597, 2.257, 0.925], [6.139, 5.462, 0.745], [7.016, 0.186, 2.449], [2.296, 2.785, 4.806], [1.822, 8.074, 5.119], [5.462, 8.876, 3.27], [2.459, 11.133, 11.542], [1.886, 10.393, 7.849], [7.633, 10.805, 1.11], [3.448, 9.217, 2.155], [11.954, 2.347, 4.033], [10.904, 5.378, 4.004], [4.023, 11.064, 0.798], [7.432, 7.324, 0.271], [0.155, 7.069, 3.354], [6.969, 2.349, 1.485], [5.4, 10.645, 4.798], [0.074, 5.761, 7.236], [1.219, 5.994, 9.295], [7.238, 1.275, 6.238], [10.695, 10.596, 8.984], [10.518, 2.709, 8.284], [11.482, 9.954, 0.78], [3.659, 1.49, 9.028], [3.583, 11.892, 4.059], [1.876, 10.084, 3.839], [5.131, 5.804, 9.574], [7.652, 6.944, 5.481], [8.781, 5.663, 9.123], [5.702, 5.07, 3.008], [5.582, 6.898, 4.402], [6.987, 11.35, 10.057], [3.613, 5.17, 6.691], [10.895, 3.058, 10.536], [3.126, 11.683, 9.369], [12.058, 9.429, 3.049], [5.039, 1.667, 7.105], [7.997, 1.009, 10.016], [11.703, 12.291, 10.178], [5.332, 9.562, 6.84], [4.486, 2.446, 10.966], [9.519, 10.869, 12.232], [0.356, 11.71, 12.191], [0.828, 3.981, 10.461], [1.725, 2.725, 8.653], [10.038, 11.68, 7.096], [6.748, 4.485, 8.589], [8.832, 7.623, 3.576], [3.468, 4.538, 10.588], [6.626, 2.856, 10.254], [1.611, 4.012, 6.687], [0.525, 7.951, 10.262], [0.901, 4.155, 0.447], [1.543, 11.657, 5.933], [5.606, 3.905, 6.611], [5.899, 10.621, 11.973], [9.424, 4.743, 11.199], [0.665, 6.455, 1.151], [12.145, 7.943, 6.322], [9.173, 5.144, 5.688], [8.858, 10.295, 5.723], [2.507, 8.825, 11.191], [5.146, 10.643, 8.864], [9.313, 5.609, 2.395], [11.615, 7.786, 12.252], [12.384, 1.28, 8.406], [8.861, 1.124, 7.88], [10.487, 8.89, 4.711], [8.872, 9.871, 10.202], [7.375, 11.891, 4.697], [9.91, 0.821, 11.39], [7.436, 8.779, 2.089], [7.666, 3.9, 3.053], [3.01, 3.901, 1.374], [8.105, 7.935, 9.133], [7.534, 8.717, 6.968], [2.696, 7.543, 0.724], [12.36, 9.164, 8.354]]}}, "structure_relaxed_by_dft": {"cubic_cell_side_angstrom": 12.394, "positions_angstrom": {"O": [[12.069, 3.272, 0.925], [11.705, 3.93, 4.152], [1.122, 2.122, 3.755], [0.196, 0.653, 0.811], [10.081, 1.523, 0.397], [11.107, 1.711, 2.759], [11.452, 1.57, 5.331]], "Si": [[3.553, 4.294, 3.598], [10.366, 4.879, 7.648], [11.48, 1.78, 1.185], [6.346, 7.451, 10.601], [11.918, 0.325, 6.317], [9.649, 6.502, 0.233], [7.566, 3.434, 5.315], [3.339, 6.296, 4.763], [3.938, 5.652, 0.258], [3.206, 0.901, 5.791], [3.365, 6.756, 8.369], [4.744, 9.042, 10.53], [3.206, 8.637, 7.017], [7.538, 3.792, 12.091], [4.701, 0.371, 2.182], [4.642, 2.292, 0.938], [6.167, 5.424, 0.78], [7.059, 0.175, 2.41], [2.268, 2.74, 4.798], [1.788, 8.041, 5.093], [5.447, 8.839, 3.312], [2.439, 11.154, 11.551], [1.862, 10.38, 7.858], [7.59, 10.723, 1.137], [3.44, 9.231, 2.203], [11.926, 2.344, 4.0], [10.93, 5.376, 4.052], [4.004, 11.086, 0.822], [7.433, 7.291, 0.28], [0.123, 7.122, 3.353], [7.037, 2.349, 1.454], [5.409, 10.684, 4.768], [0.054, 5.773, 7.245], [1.258, 6.099, 9.233], [7.239, 1.251, 6.232], [10.673, 10.653, 9.024], [10.493, 2.693, 8.319], [11.498, 9.944, 0.792], [3.673, 1.499, 8.999], [3.603, 11.951, 4.003], [1.863, 10.139, 3.871], [5.152, 5.812, 9.507], [7.613, 6.926, 5.525], [8.784, 5.669, 9.126], [5.786, 4.984, 3.037], [5.569, 6.827, 4.413], [6.93, 11.351, 10.089], [3.598, 5.141, 6.714], [11.121, 3.158, 10.518], [3.103, 11.698, 9.364], [12.044, 9.471, 3.058], [5.042, 1.64, 7.069], [7.966, 0.996, 10.017], [11.629, 0.02, 10.21], [5.308, 9.629, 6.812], [4.512, 2.417, 10.972], [9.477, 10.715, 12.277], [0.324, 11.738, 12.177], [1.158, 4.099, 10.442], [1.712, 2.717, 8.604], [10.031, 11.682, 7.105], [6.769, 4.474, 8.536], [8.813, 7.589, 3.62], [3.585, 4.55, 10.667], [6.633, 2.864, 10.215], [1.57, 4.015, 6.649], [0.505, 7.98, 10.28], [0.943, 4.217, 0.453], [1.526, 11.62, 5.927], [5.578, 3.883, 6.582], [5.85, 10.569, 11.989], [9.482, 4.728, 11.18], [0.68, 6.484, 1.173], [12.123, 7.95, 6.354], [9.159, 5.143, 5.725], [8.848, 10.292, 5.742], [2.486, 8.836, 11.218], [5.115, 10.64, 8.866], [9.377, 5.621, 2.407], [11.615, 7.779, 12.264], [12.362, 1.285, 8.382], [8.844, 1.114, 7.886], [10.473, 8.889, 4.726], [8.832, 9.871, 10.19], [7.401, 11.887, 4.666], [9.742, 0.548, 11.473], [7.407, 8.718, 2.13], [7.791, 3.848, 3.055], [3.013, 3.888, 1.435], [8.073, 7.935, 9.135], [7.487, 8.737, 6.976], [2.718, 7.564, 0.756], [12.318, 9.195, 8.39]]}}, "run_times": ["melt and quenches on learned NEPs in LAMMPS, and an anneal on PET-MAD-S 1.6, 6 runs (100 atoms): 2,596 to 4,026 s each on 4 vCPUs (AMD EPYC).", "r²SCAN+rVV10 relaxation in VASP, 6 runs (100 atoms): 386 to 3,046 s each on 16 vCPUs (AMD EPYC, Intel Xeon).", "r²SCAN response to a field in VASP, 4 runs (100 atoms): 1,372 to 2,718 s each on 16 vCPUs (AMD EPYC).", "r²SCAN+rVV10 force constants in VASP, 4 runs (100 atoms): 910 to 1,575 s each on 16 vCPUs (AMD EPYC).", "r²SCAN+rVV10 elastic constants in VASP, 6 runs (100 atoms): 1,148 to 1,793 s each on 16 vCPUs (AMD EPYC, Intel Xeon).", "HSE06 levels in VASP, 4 runs (100 atoms): 149 to 424 s each on 16 vCPUs (AMD EPYC).", "r²SCAN optical spectrum in VASP, 4 runs (100 atoms): 818 to 1,618 s each on 16 vCPUs (AMD EPYC, Intel Xeon)."]}